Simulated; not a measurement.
{"material": "amorphous SiO₂/largely crystalline HfO₂ with an oxide layer of 75% Pm and 25% Sn", "family": "dipole layers between amorphous silica and largely crystalline hafnia", "design": {"dopant": "Sn", "codopant": "Pm", "share": 75}, "added_cations_1e14_per_cm2": {"Pm": 5.44, "Sn": 1.81}, "method": "Learned potentials made this structure. NEP89 quenched the two films, and PET-MAD relaxed them, and then, with every mass set to 25 u, melted the middle of the stack at 5000 K, held it at 3200 K for 4.5 ps, cooled it to 1400 K in 9 ps and then to 100 K, and relaxed it. r²SCAN in our DFT code at 500 eV (PAW, Γ point, dipole correction) then relaxed it for up to 12 steps, towards 0.12 eV/Å. Atoms tagged 0 stayed where the potentials put them, and those tagged 2 moved as one body. The undoped stacks' and crystalline oxides' values were calculated beforehand in our DFT code, with the same PAW files. A threshold shift is the vacuum step of a blank, which is the same stack with a layer of HfO₂, less this stack's. The learned potential is poor for open 4f shells, so it melted La in place of Pm, and only the DFT relaxation tells the two apart. There Pm is trivalent, with its 4f electrons held in the core, so their levels are left out of the gap.", "check_against_measurements": "This method missed its check: for six elements, differences between mean shifts were 0.32 V off, where 0.25 was allowed and predicting no change gives 0.44. That supports a large change's direction, and not its size. The other quantities are unchecked. No measured shift was compared for Pm. No measured shift was compared for Sn.", "limits": "There is no silicon channel, gate metal or fixed charge, and the layer was put at the interface by hand. The potentials have no explicit long-range electrostatics. PET-MAD's energies favour large dipoles more than r²SCAN's do, so it probably exaggerates differences between layers. The slab's free faces can set its gap. The melt's height is fixed by an assumed volume for each oxide, which the added thickness mostly repeats.", "note": "This is one small glass. Its step scatters from glass to glass by 0.6 to 1.2 V, depending on the layer, so only the mean of many is a prediction. A state's shares are as our DFT code divides it among the atoms, and another division would give other shares.", "caution": "Some of these results are doubtful; see the notes after them.", "zero_of_the_shifts": "The blank only adds HfO₂ to HfO₂, which should shift nothing, yet its vacuum step lies 0.26 ± 0.05 V from that of the stack with no layer, for an unknown cause. So the zero of these shifts is unsure by about that much, and those from the blank were mostly more negative than the measured ones.", "threshold_shift_of_all_cells_V": {"mean": -0.425, "standard_error": 0.08, "cells": 123, "mean_from_the_stack_with_no_layer": -0.168}, "r2SCAN": {"vacuum_step_hafnia_less_silica_eV": 0.443, "slab_gap_eV": 2.816, "highest_filled_state_shares": {"Si": 0.0, "O": 0.95, "Hf": 0.03, "Pm": 0.01, "Sn": 0.0}, "lowest_empty_state_shares": {"Si": 0.06, "O": 0.57, "Hf": 0.04, "Pm": 0.04, "Sn": 0.27}, "threshold_shift_V": -1.404, "largest_force_left_eV_per_angstrom": 0.769, "dopants": {"Pm": {"effective_coordination_number": 5.04, "oxygen_bond_angstrom": 2.341, "share_of_its_oxygens_on_Si": 0.44, "share_of_its_oxygens_on_Hf": 0.64}, "Sn": {"effective_coordination_number": 4.68, "oxygen_bond_angstrom": 2.029, "share_of_its_oxygens_on_Si": 0.4, "share_of_its_oxygens_on_Hf": 0.6}}, "Si_O_Si_bridges": 41, "oxygens_on_one_Si": 13, "O_O_bonds": 0}, "structure_from_the_learned_potentials": {"cell_angstrom": [10.5, 10.5, 29.0], "elements": "Si O Si O O Si Si O Si O O O O Si O Si O O O O Si O Si O O Si Si Si O O O O Si O O Si O O O Si O O O Si O Si O O O O O O O Si Si O O O O O O O Si Si Si O Si O O Si O O Hf Hf Hf Hf Hf O O O Hf Hf O Hf Hf O O O O O O Hf O O O O O O Hf Hf O Hf O O O O O O Hf O O O Hf O Hf O Hf Hf O O O O O Hf O Hf O O O O O Hf Hf O Hf Hf O O O O O O O O Pm O O Pm O O O Pm O O O O Sn Sn O Pm O O O Pm Pm", "tags": "111100101001000000000101111000010101001010100010101100110001111111110011222122222111221121121212111112121112121222121121221212121221122121112122111111111111111111111", "positions_angstrom": [[7.949, 5.265, 8.475], [5.108, 1.58, 12.107], [1.364, 0.951, 13.058], [2.425, 1.209, 11.819], [0.617, 8.298, 5.596], [5.634, 7.336, 8.277], [6.564, 2.067, 12.586], [6.863, 6.361, 8.726], [0.182, 5.535, 12.041], [8.092, 10.269, 7.672], [0.619, 5.64, 5.732], [4.966, 7.846, 9.651], [3.835, 1.949, 5.106], [0.667, 4.243, 6.562], [4.625, 6.351, 7.451], [8.202, 0.136, 6.078], [4.425, 3.103, 7.347], [7.179, 9.641, 5.266], [0.771, 4.534, 8.16], [8.822, 2.155, 8.307], [4.677, 1.736, 8.186], [8.316, 4.608, 9.877], [8.435, 2.931, 6.94], [2.592, 8.868, 9.253], [6.52, 3.027, 13.889], [2.056, 3.764, 13.919], [3.91, 1.039, 11.126], [1.352, 7.004, 6.192], [7.817, 1.752, 5.955], [5.42, 7.312, 5.104], [9.778, 3.491, 6.24], [0.062, 6.964, 12.76], [3.579, 0.453, 5.749], [7.322, 2.952, 11.461], [2.006, 3.444, 6.129], [3.696, 8.531, 10.439], [9.753, 10.49, 5.598], [1.272, 7.04, 7.825], [3.573, 3.195, 14.066], [5.799, 8.831, 5.671], [4.244, 9.974, 10.942], [2.869, 7.014, 5.643], [1.197, 2.363, 13.9], [7.788, 0.97, 8.721], [6.238, 1.427, 8.51], [0.658, 9.84, 6.094], [9.25, 4.661, 12.258], [2.009, 0.063, 5.539], [9.306, 6.106, 8.102], [0.725, 9.852, 7.703], [8.049, 0.284, 10.152], [10.425, 8.405, 9.794], [3.978, 0.544, 7.327], [3.627, 3.347, 5.952], [6.385, 6.546, 13.143], [10.216, 0.812, 12.589], [5.976, 8.555, 7.264], [4.214, 4.76, 5.353], [7.401, 4.099, 7.463], [1.486, 4.67, 12.601], [7.41, 7.814, 12.894], [3.957, 1.79, 9.672], [7.85, 4.473, 11.396], [0.245, 5.892, 8.818], [9.0, 0.831, 13.761], [0.396, 5.759, 10.398], [1.089, 8.711, 8.785], [6.701, 5.509, 11.877], [4.566, 9.791, 5.188], [4.319, 6.324, 5.848], [8.975, 2.017, 14.872], [1.888, 4.898, 15.08], [6.993, 4.414, 22.364], [9.58, 2.661, 23.462], [4.33, 9.663, 23.455], [7.96, 4.202, 18.662], [9.583, 9.661, 23.46], [8.434, 0.914, 23.888], [5.584, 6.162, 21.879], [2.862, 6.163, 22.075], [1.746, 4.414, 22.366], [3.029, 4.53, 18.346], [7.012, 5.674, 14.448], [5.184, 2.497, 19.847], [9.58, 6.16, 23.462], [5.624, 4.417, 23.839], [1.101, 3.957, 17.708], [6.433, 2.77, 18.352], [0.374, 7.916, 23.828], [6.773, 7.865, 20.208], [9.156, 8.91, 17.039], [1.747, 7.914, 22.359], [0.616, 7.386, 15.641], [8.432, 4.414, 23.89], [4.38, 6.207, 17.901], [0.373, 4.409, 23.836], [6.591, 7.62, 16.161], [3.306, 8.103, 16.013], [0.129, 5.977, 19.69], [0.423, 2.708, 19.352], [1.571, 1.232, 20.177], [6.996, 7.909, 22.36], [4.326, 9.649, 18.009], [2.86, 2.666, 22.078], [6.671, 0.888, 20.199], [1.642, 4.397, 20.132], [4.171, 0.728, 19.988], [0.335, 2.656, 21.88], [2.668, 0.644, 18.53], [8.114, 6.16, 22.068], [1.709, 6.372, 18.261], [5.581, 2.672, 21.879], [6.997, 0.914, 22.36], [2.859, 9.665, 22.067], [8.199, 7.849, 18.444], [5.623, 0.915, 23.827], [5.52, 9.649, 19.772], [0.509, 5.539, 16.462], [8.434, 7.907, 23.888], [6.797, 4.487, 20.278], [8.109, 2.666, 22.074], [3.183, 7.918, 23.885], [9.07, 2.484, 18.474], [4.33, 2.665, 23.465], [9.62, 5.052, 15.107], [1.744, 0.914, 22.361], [6.876, 6.095, 18.284], [3.183, 0.912, 23.886], [0.844, 1.298, 17.786], [0.332, 9.665, 21.875], [5.624, 7.914, 23.831], [3.111, 7.937, 18.039], [5.916, 5.749, 16.455], [3.183, 4.417, 23.896], [4.332, 6.164, 23.464], [5.441, 6.218, 19.82], [5.582, 9.66, 21.872], [9.437, 5.915, 17.838], [3.114, 0.789, 16.278], [1.714, 9.306, 18.245], [0.339, 6.159, 21.881], [9.544, 4.376, 19.958], [0.374, 0.909, 23.834], [8.106, 9.661, 22.078], [8.823, 7.565, 14.947], [3.55, 2.56, 18.338], [9.597, 7.661, 19.792], [7.704, 0.991, 17.509], [6.907, 9.492, 18.265], [5.842, 1.206, 15.941], [4.302, 4.485, 19.897], [2.44, 7.33, 13.782], [3.022, 7.705, 11.602], [4.914, 6.923, 13.651], [4.384, 4.249, 16.532], [7.578, 0.793, 12.915], [8.097, 3.879, 14.771], [4.225, 2.392, 15.85], [1.704, 10.122, 13.892], [0.723, 10.001, 16.226], [9.168, 9.88, 14.424], [7.351, 4.275, 16.568], [4.15, 7.862, 19.867], [8.875, 9.21, 11.418], [5.109, 9.472, 15.793]]}, "structure_after_r2SCAN": {"cell_angstrom": [10.5, 10.5, 29.0], "elements": "Si O Si O O Si Si O Si O O O O Si O Si O O O O Si O Si O O Si Si Si O O O O Si O O Si O O O Si O O O Si O Si O O O O O O O Si Si O O O O O O O Si Si Si O Si O O Si O O Hf Hf Hf Hf Hf O O O Hf Hf O Hf Hf O O O O O O Hf O O O O O O Hf Hf O Hf O O O O O O Hf O O O Hf O Hf O Hf Hf O O O O O Hf O Hf O O O O O Hf Hf O Hf Hf O O O O O O O O Pm O O Pm O O O Pm O O O O Sn Sn O Pm O O O Pm Pm", "tags": "111100101001000000000101111000010101001010100010101100110001111111110011222122222111221121121212111112121112121222121121221212121221122121112122111111111111111111111", "positions_angstrom": [[7.989, 5.32, 8.392], [5.288, 1.656, 12.029], [1.5, 1.253, 12.977], [2.58, 1.422, 11.76], [0.617, 8.298, 5.596], [5.634, 7.336, 8.277], [6.769, 2.18, 12.38], [6.863, 6.361, 8.726], [0.288, 5.582, 11.95], [8.092, 10.269, 7.672], [0.619, 5.64, 5.732], [4.97, 7.89, 9.621], [3.835, 1.949, 5.106], [0.667, 4.243, 6.562], [4.625, 6.351, 7.451], [8.202, 0.136, 6.078], [4.425, 3.103, 7.347], [7.179, 9.641, 5.266], [0.771, 4.534, 8.16], [8.822, 2.155, 8.307], [4.677, 1.736, 8.186], [8.56, 4.702, 9.744], [8.435, 2.931, 6.94], [2.577, 8.88, 9.306], [6.94, 3.277, 13.572], [2.391, 3.968, 13.697], [4.036, 1.16, 11.098], [1.352, 7.004, 6.192], [7.817, 1.752, 5.955], [5.42, 7.312, 5.104], [9.778, 3.491, 6.24], [-0.039, 6.997, 12.595], [3.579, 0.453, 5.749], [7.403, 2.96, 11.101], [2.006, 3.444, 6.129], [3.758, 8.625, 10.44], [9.753, 10.49, 5.598], [1.272, 7.04, 7.825], [3.871, 3.313, 13.761], [5.799, 8.831, 5.671], [4.311, 10.088, 10.864], [2.869, 7.014, 5.643], [1.419, 2.662, 13.827], [7.788, 0.97, 8.721], [6.238, 1.427, 8.51], [0.658, 9.84, 6.094], [9.411, 4.54, 12.144], [2.009, 0.063, 5.539], [9.325, 6.176, 7.963], [0.725, 9.852, 7.703], [8.055, 0.294, 10.133], [10.411, 8.428, 9.765], [3.978, 0.544, 7.327], [3.627, 3.347, 5.952], [6.746, 6.563, 12.93], [10.413, 1.172, 12.404], [5.976, 8.555, 7.264], [4.214, 4.76, 5.353], [7.401, 4.099, 7.463], [1.672, 4.825, 12.422], [7.491, 7.954, 12.547], [3.987, 1.891, 9.646], [8.018, 4.443, 11.222], [0.23, 5.912, 8.768], [9.214, 0.906, 13.505], [0.486, 5.824, 10.324], [1.093, 8.713, 8.792], [6.905, 5.529, 11.658], [4.566, 9.791, 5.188], [4.319, 6.324, 5.848], [9.223, 1.97, 14.741], [2.463, 5.217, 14.767], [7.657, 4.753, 21.913], [10.245, 3.0, 23.012], [4.994, 10.002, 23.005], [8.52, 4.533, 18.216], [10.247, 9.999, 23.009], [9.098, 1.253, 23.437], [6.248, 6.501, 21.429], [3.526, 6.502, 21.624], [2.411, 4.753, 21.916], [3.581, 4.811, 17.96], [7.743, 5.87, 14.094], [5.714, 2.786, 19.449], [10.244, 6.498, 23.011], [6.288, 4.756, 23.388], [1.664, 4.186, 17.303], [6.953, 3.123, 17.982], [1.038, 8.255, 23.378], [7.357, 8.2, 19.726], [9.649, 9.169, 16.553], [2.411, 8.253, 21.908], [1.104, 7.572, 15.287], [9.096, 4.753, 23.44], [4.885, 6.466, 17.475], [1.037, 4.748, 23.386], [7.169, 7.875, 15.71], [3.881, 8.413, 15.656], [0.679, 6.309, 19.318], [0.962, 2.994, 18.936], [2.181, 1.57, 19.763], [7.66, 8.248, 21.91], [4.812, 9.904, 17.684], [3.524, 3.005, 21.628], [7.278, 1.174, 19.684], [2.234, 4.706, 19.697], [4.741, 1.024, 19.58], [0.999, 2.995, 21.43], [3.191, 0.897, 18.128], [8.778, 6.499, 21.618], [2.216, 6.639, 17.861], [6.245, 3.011, 21.428], [7.661, 1.253, 21.91], [3.524, 10.003, 21.616], [8.676, 8.121, 17.968], [6.287, 1.254, 23.377], [6.087, 9.952, 19.347], [0.97, 5.726, 16.138], [9.098, 8.246, 23.437], [7.422, 4.882, 19.848], [8.773, 3.004, 21.623], [3.847, 8.256, 23.435], [9.618, 2.82, 18.02], [4.994, 3.004, 23.014], [10.226, 5.038, 14.771], [2.408, 1.252, 21.91], [7.368, 6.389, 17.806], [3.847, 1.251, 23.436], [1.341, 1.512, 17.422], [0.996, 10.004, 21.424], [6.288, 8.253, 23.381], [3.643, 8.18, 17.676], [6.392, 5.992, 15.931], [3.847, 4.756, 23.445], [4.996, 6.503, 23.014], [6.018, 6.494, 19.384], [6.247, 9.998, 21.421], [9.902, 6.199, 17.395], [3.619, 0.976, 15.941], [2.242, 9.538, 17.921], [1.003, 6.498, 21.431], [10.126, 4.699, 19.519], [1.038, 1.248, 23.384], [8.77, 10.0, 21.628], [9.3, 7.711, 14.589], [4.109, 2.829, 17.864], [10.107, 7.963, 19.293], [8.142, 1.376, 17.207], [7.351, 9.791, 17.697], [6.332, 1.471, 15.665], [4.884, 4.758, 19.482], [2.99, 7.277, 13.84], [3.229, 7.823, 11.681], [5.344, 6.607, 13.774], [4.917, 4.501, 16.089], [7.753, 0.925, 12.758], [8.633, 3.968, 14.426], [4.668, 2.609, 15.55], [1.77, 10.44, 13.826], [1.158, 10.167, 16.015], [9.375, 9.847, 13.809], [7.843, 4.515, 16.155], [4.706, 8.121, 19.473], [8.948, 9.237, 11.364], [5.759, 9.753, 15.676]]}, "notes_on_the_results": {"known_limit": "Where our DFT code holds a lanthanide's 4f shell in the core, it uses pslibrary's PAW files with an added f projector. That projector was set by agreement with VASP, so a repeat in VASP isn't wholly independent. "}, "run_times": ["melt and quench of 2 cells with the learned potential PET-MAD, 64 runs (165 atoms): 2,199 to 6,314 s each on 4 vCPUs (AMD EPYC, Intel Xeon).", "r²SCAN relaxation in our DFT code, 126 runs (165 atoms): 157 to 1,215 s each on 16 vCPUs (AMD EPYC, Intel Xeon).", "HSE06 single point in our DFT code, 4 runs (165 atoms): 413 to 1,012 s each on 16 vCPUs (AMD EPYC, Intel Xeon)."]}